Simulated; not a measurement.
{"formula": "Pb2V2O7", "space_group": "P2_1/c", "property": "spin–orbit splittings at the band edges", "method": {"name": "r²SCAN with spin–orbit coupling", "program": "dft", "known_error": "In our tests on 11 semiconductors with no atom heavier than tellurium, r²SCAN's split-off energies were typically 5% under the measured ones (in Carrier and Wei, arXiv:cond-mat/0403409), while its gaps are usually too narrow, and its spin splittings have had only one test against measurement (Sakano et al., arXiv:1205.3005)."}, "notes": ["The bands, and so the gap, were made self-consistent with spin–orbit coupling, with no atom moved.", "The crystal has an inversion, which with time reversal keeps every level twofold, so no band's spins are split.", "Coordinates of k are in the reciprocal axes of the conventional cell.", "The remaining notes are on the crystal's structure and ground state.", "In our tests on thirteen oxides of pentavalent V, the gap in r²SCAN was from 13% narrower than the measured one to 30% wider, and more often wider."], "structure": {"cell": {"a": 7.126, "b": 7.177, "c": 13.462, "beta": 106.56}, "sites": [["Pb", "4e", 0.0541, 0.0944, 0.3686], ["Pb", "4e", 0.3314, 0.1817, 0.1572], ["V", "4e", 0.2034, 0.5601, 0.3908], ["V", "4e", 0.3837, 0.6793, 0.0844], ["O", "4e", 0.0019, 0.1921, 0.1604], ["O", "4e", 0.1544, 0.1211, 0.9603], ["O", "4e", 0.2151, 0.5023, 0.0485], ["O", "4e", 0.2736, 0.02, 0.7915], ["O", "4e", 0.2956, 0.673, 0.6559], ["O", "4e", 0.399, 0.09, 0.3464], ["O", "4e", 0.399, 0.7018, 0.4697]], "relaxed_in": "r²SCAN", "starting_structure": "a measured one from the Crystallography Open Database"}, "values": {"r²SCAN_gap_without_the_coupling_eV": 3.15, "r²SCAN_gap_with_the_coupling_eV": 3.07, "valence_top_at": "near k = (0.29, 0, 0.08)", "conduction_bottom_at": "near k = (0.46, 0, −0.29)", "valence_spin_splitting_meV": 0, "valence_spin_splitting_coefficient_α_eV_Å": 0, "conduction_spin_splitting_meV": 0, "conduction_spin_splitting_coefficient_α_eV_Å": 0}, "ground_state": {"method": "r²SCAN", "program": "dft", "energy_above_hull_meV_per_atom": 0, "magnetic_order": "none"}, "notes_on_the_results": {"notes": ["Without the coupling, neither edge is a threefold level that lies clear of the other bands, so no split-off energy is given."]}, "run_times": {"this_property": ["r²SCAN+SOC single point with band energies (44 atoms, 18 k-points, with a search for the band edges over many further k-points): 50 s on 16 vCPUs (AMD EPYC)."]}}